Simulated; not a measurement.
{"film": "PtSi", "face": "PtSi(011)", "precursor": "Pt(PF3)4", "co_reactants": ["SiCl4", "H2"], "about": "A calculated cycle of thermal atomic layer deposition (ALD), in growth on one face of the film itself, so it says nothing of nucleation on another material. Its values are calculated, and use a measurement only where they say so. The precursor and the process may never have been tried, and volatility wasn't calculated. * marks an adsorbed species, (g) a gas and (s) a solid. Formulas show which atoms are joined, and no multiple bonds.", "caveat": "In rev-vdW-DF2's tests of this slab with Cl, CO and an adatom, a finer k-mesh than the energies' moved an energy of adsorption by up to 0.02 eV (1.4%), and more held layers by 0.11 eV (9.7%), where the percentages are of those energies' mean size.", "series": ["Thermal ALD on PtSi(011) with SiCl4 and then H2, in which the metal's precursor changes", "Thermal ALD on PtSi(011) from Pt(PF3)4, in which the co-reactant changes", "Thermal ALD from Pt(PF3)4 and SiCl4 and then H2, in which the film or its face changes"], "conditions": "Pt(PF3)4 at 10 Pa for 2 s, then SiCl4 at 100 Pa for 10 s, then H2 at 100 Pa for 10 s, each followed by 5 s in vacuum.", "method": {"slab": "The slab was cut from the crystal at rev-vdW-DF2's lattice (a = 5.657, b = 3.626, c = 5.967 Å), and is 8.2 Å thick, with its lowest 50% of atoms held and Si outermost. In rev-vdW-DF2 it had the lowest surface energy of 37 endings of 9 low-index faces that aren't polar, each in its smallest cell, at chemical potentials midway between those of the film's equilibria with its two neighbouring solids.", "dft": "Plane-wave PAW DFT in our DFT code. Each adsorbed fragment and each step was calculated alone on a slab about 11 to 14 Å wide. Learned potentials proposed poses and paths, and rev-vdW-DF2 gave the structures and the adsorbates' harmonic vibrations. r²SCAN+rVV10, optB88-vdW and RPBE are single points on those. optB88-vdW is close kin to rev-vdW-DF2, so their agreement shows little. RPBE has no dispersion, and can leave a molecule unbound on those structures, which acts as a false barrier to its landing, so its kinetics means little for bulky precursors.", "network": "The steps were listed by rule: the loss of each ligand, the scissions of small fragments, chosen transfers of H and of ligands, and the ways to volatile products. A step outside that list may be faster. A metal complex or silane that any of our cycles doses is taken only in the pose in which it lands, even where a step makes it on the face. Some have a form that is lower by 0.2 to about 2 eV, so such a step can be far too slow.", "rates": "Harmonic transition-state theory, on the adsorbates' own modes less a saddle's lowest, with those under 50 cm⁻¹ raised to that, and ideal gases with their full entropy. There's no tunnelling, and equivalent paths count once. Diffusion and a molecule's landing in its adsorbed state are assumed to have no barrier. An atom joins or leaves a solid, with no barrier, as a bare adatom. On a flat face a lone one usually lies well above the solid, so the last ligand may leave more easily at a real step or island. A metal atom can also do so with one of the face's O, as at a kink, and in a further run with one halogen. Either can give etching, which may or may not be real. Where DFT's layers of a compound film's own elements, or of Al or Zn, gather into islands, atoms also pass straight between those and the solids, which can speed etching as well as growth, though a step's values are a lone adatom's. Other atoms first have to leave theirs.", "simulation": "Our own mean-field rate equations, with 15 sites a nm² and nothing fitted to measurements, ran from the clean face for up to 100 cycles. Residues can go on building up for thousands, so even a growth that isn't marked as still changing may later fall, or stop. By-products never return, one with a metal, Si or B but no C or H leaves no faster than its vapour pressure in that functional allows (where it isn't also a reactant, and the calculated solids and 100 Pa of O2 can make it up; RPBE's is often many powers of ten above the others', and can give false etching), and the face keeps its structure. In a cycle, residues stay on top and block the face, and a solid that their chemical potentials favour is only noted. The precursor was also run by itself, on the steps that all its cycles on this face share, and once more with its metal's carbides, nitrides, oxides and phosphides free to grow and one atomic layer of the film within reach. Any carbon of its own can also become graphite, with no barrier, in a third such run, and in no other. In those three its own O, and its N except on a nitride, are crowded as its other fragments are. No other solid has a surface of its own, so the model can miss the growth of an oxide that ends a real window. The cycles ended sooner only where they repeated exactly, or were very slow to integrate. Any others are marked as still changing if their deposit varied by over 5% plus 0.005 atoms a nm² in the last 30, unless they swing. A swing's mean can depend on the time steps. The metal and each calculated compound of the film's two elements can grow, with no barrier to nucleation or to mixing, though a bare metal atom reaches a compound only through its pure solid, and one atomic layer of the earlier film can react in each cycle, or in the whole of a reactant's run by itself. Many windows rest on that depth. Pt2Si3 is left out, as it's unstable to PtSi and Si at 300 °C in all four functionals. Si or B that nothing takes up stays adsorbed, so its dose limits itself by assumption. Bare foreign adatoms that are under 1e-20 a site name no solid, unless the face also holds islands of them, or bare carbon chains. A gas whose solids weren't calculated is assumed to have another halide's vapour pressure: PtCl2 takes PtI2's. In rev-vdW-DF2 at 300 °C, 37 pairs of one metal's like chlorides, bromides and iodides, of which at least one was under 100 Pa, differed by a mean 0.8 powers of ten (6% of the free energy of vaporisation), and Mo's and Rh's fluorides by up to 4.", "crowding": "A fragment's binding weakens as in DFT's layers of it, or of one with the same two or more atoms other than H, and steeply beyond the densest, which a small cell can make too sharp for a large ligand. Any other, and NH3, is raised by the layer's spreading pressure times its van der Waals footprint, and if it's volatile by at most its binding. Any attraction in DFT's layers is left out, unless single atoms gather into islands. A gas with a calculated vapour pressure counts as volatile above 1e-4 Pa, a sharp switch that can itself start or stop the growth. Only this cycle's own layers lend their curves, so another cycle on this face may crowd the same fragment differently. A molecule that may lie on top of the layer takes almost no room, so one that evaporates slowly can pile up past a layer. A metal complex's saddle is raised as its reactants are, and any other by the mean of its two sides. There are no hydrogen bonds between unlike species, so NH3 and H2O are hindered too much. In 5678 of our rev-vdW-DF2 calculations of a fragment or a saddle in a layer of another, made after this rule was chosen, the mean rise was 0.52 eV, and 0.80 eV by this rule, whose mean error was 0.50 eV (77% of the rises' mean size). 40% of those layers were of O, CO, Cl or F, and 75% on pure metals. A full layer can jam, since a step's products need their whole size in it, which can give a false lack of growth. Growth can be very sensitive to those sizes: making one residue 7% smaller cut one cycle's a hundredfold, and giving fragments that differ only in H their own sizes, in place of one, moved some onsets by over 200 K, in several functionals alike. The model also assumes that H crowds only H, that bare metal atoms crowd only each other, that a co-reactant's own O, N, halogen, Si, B, Al or Zn species crowd only each other (but for O beside a halide or oxide precursor), and that all the rest crowd each other. In DFT's layers those groups do crowd each other. The assumption stands in for a real layer's defects and for reactions on top of it, so the groups' amounts can add up to more than a real face holds. One further run has a single group."}, "checks_against_measurements": ["This model missed our pass mark against published processes (70% of each outcome right, and temperatures within 50 K, better than guessing their median and 75% in order). So did an earlier version, whose cases guided its changes. It ran at its own doses, on flat faces, and is fitted to no case, but wasn't built blind to any. Growth counted, self-limited or not, at any temperature that the paper tried, unless one foreign solid stayed favoured. The figures are rev-vdW-DF2's. Its new cases are too few for a pass. Of 6 processes that grew the metal, it grew it in 3, but all of those are just old cases with one more dose. In 6 that grew an oxide or a nitride, it grew no metal, but nothing else either. For 7 precursors, its temperatures of decomposition were a mean 219 K from the published ones (42% of the absolute temperature; +162 K with its sign), or 120 K (23%; +40 K) if their carbon can become graphite, against 85 K for guessing their median. Many of the published ones are only upper bounds, and one is disputed. On the old cases, which are no test of the changes, it grew the metal in 19 of the 24 that did (RPBE in 4, and rev-vdW-DF2 in 2 if every adsorbate crowds every other), and wrongly in 3 of the 11 that didn't. It was off by 78 K (16%; +58 K) in 18 lowest reported temperatures of growth, against 47 K for guessing, and by 267 K (50%; +255 K) in 8 of decomposition, or 126 K (24%; +37 K) with graphite, against 86 K. Temperatures outside 50 to 650 °C count as those ends, and without graphite 9 of the 15 precursors didn't decompose below 650 °C. Most of the processes that grew the metal burn the ligands of Ru, Rh or Ir, and none confirms the model's growth from a chloride, or of a silicide or an aluminide.", "Against the tabulated enthalpies of 26 whole reactions of 12 precursors (halides, carbonyls and RuO₄), for each molecule of precursor, the mean absolute error was 1.57 eV (47% of the mean size) in rev-vdW-DF2, 1.59 (47%) in r²SCAN+rVV10, 1.94 (57%) in optB88-vdW and 1.76 (52%) in RPBE. Every one was too far uphill in every method, so the methods' spread doesn't show this error. VASP repeated three of them in all but RPBE, and was a further 0.05 to 0.36 eV uphill (2% to 13% of the error). In rev-vdW-DF2, 93 differences between them of over 0.3 eV (5.1 on average) were 15% off, and 95% had the right sign. So rev-vdW-DF2 missed our pass mark (0.5 eV and 15%). For 3 that burn two precursors' ligands, the mean absolute error was 5.53 eV (8.9% of the mean size) in rev-vdW-DF2, 4.46 (7.1%) in r²SCAN+rVV10, 5.67 (9.1%) in optB88-vdW and 4.88 (7.8%) in RPBE. So rev-vdW-DF2 missed our pass mark (the same).", "Against 15 barriers of small molecules on Ru, Rh, Ir and NiAl, derived from measurements (three are those of functionals that match molecular beams, one of them RPBE), the mean absolute error was 0.41 eV (46% of the mean size) in rev-vdW-DF2, 0.50 (55%) in r²SCAN+rVV10, 0.35 (39%) in optB88-vdW and 0.16 (18%) in RPBE. On average rev-vdW-DF2 put the 7 from the gas 0.56 eV (77%) too low, the 5 splittings on the surface 0.29 eV (31%) too low and the 3 recombinations 0.28 eV (22%) too high. In rev-vdW-DF2, 29 differences between them of over 0.2 eV (0.87 on average) were 58% off, and 86% had the right sign. So rev-vdW-DF2 missed our pass mark (0.2 eV and 25%, with differences under 50% off and 85% right in sign). RPBE met it. Trends between faces are barely tested. No measured case had a halogen, a precursor or a large ligand, or was on Mo or a silicide.", "Against 9 binding energies of H, O and small molecules on Ru, Rh and Ir, derived from measurements, the mean absolute error was 0.33 eV (29% of the mean size) in rev-vdW-DF2, 0.49 (43%) in r²SCAN+rVV10, 0.33 (29%) in optB88-vdW and 0.29 (25%) in RPBE. In rev-vdW-DF2, all of them were too strong. RPBE's error is mostly that of NH₃ and two alkanes, which it binds too weakly or not at all. In rev-vdW-DF2, 7 differences between them of over 0.2 eV (0.61 on average) were 25% off, and 100% had the right sign. So rev-vdW-DF2 missed our pass mark (0.2 eV and 25%, with differences under 50% off and 85% right in sign). Trends between faces are barely tested. No measured case had a halogen, a precursor or a large ligand, or was on Mo or a compound."], "this_network": {"fragments": 55, "steps": {"with a saddle": 62, "with no saddle on their lowest proposed path": 5, "dropped, since a fragment of theirs falls apart by itself": 2}, "layers": 11}, "how_steps_are_given": "Each functional's list is the reaction energy and the barrier (electronic, in eV), and log10 of the rate constant per second at 200, 300 and 400 °C. All are for the bare face, and count from reactants that lie apart, so crowding changes them. A rate is the constant times each reactant's coverage, and a landing's is for one site at its dose's pressure. The bonds and the prefactor are rev-vdW-DF2's, and the prefactor goes with the electronic barrier at 300 °C. The lists of fastest steps rank only scissions, chosen transfers and desorption, and not additions or most other reverse steps, which may be faster.", "cycle": {"simulation": "rev-vdW-DF2's at 225 °C", "outcome": "unlimited growth, off the film's composition, with solid Pt5P2 favoured", "its last cycle's balance for each Pt atom, to two figures, without traces but with side reactions, which an endless supply of gas can make huge": "Pt(PF3)4(g) → Pt(s) + 4 PF3(g)", "route": "One closed route along that cycle's net flows, for one unit of Pt. Others run beside it, so its net reaction needn't be the balance. On balance this route takes up no SiCl4 and H2.", "net": {"reaction": "Pt(PF3)4(g) → Pt(s) + 4 PF3(g)", "electronic energy, and free energy at 200, 300 and 400 °C with each gas at 1 bar, in eV": {"rev-vdW-DF2": [1.66, -0.88, -1.35, -1.81], "r²SCAN+rVV10": [2.51, -0.03, -0.5, -0.97], "optB88-vdW": [1.62, -0.92, -1.39, -1.86], "RPBE": [1.5, -1.04, -1.52, -1.98]}, "agreement": "The functionals agree on the sign at 300 °C, where they differ by up to 1.02 eV, or 86% of its mean size.", "by_other_methods": {"about": "Enthalpy at 298 K, partly from measurement. The gases and the solid's free atoms are in each method, in Gaussians, with rev-vdW-DF2's vibrations. The atoms condense by their elements' measured enthalpies of sublimation (CRC Handbook, 2000), and a compound forms from its elements in rev-vdW-DF2. It has no spin–orbit coupling, whose lowering of a heavy atom would put deposition further downhill. No rate or simulation uses it. Against the tabulated enthalpies of 12 reductions of gaseous halides and oxides by H₂, the mean absolute error was 0.46 eV (20% of the mean size) in ωB97M-V, 0.55 (23%) in ωB97M(2) and 0.35 (15%) in CCSD(T). So ωB97M-V missed our pass mark (0.5 eV and 15%). On the 26 reactions by which the slabs' methods were checked, the mean absolute error was 0.72 eV (21% of the mean size) in ωB97M-V, 0.85 (25%) in ωB97M(2) and 0.32 (9.4%) in CCSD(T). On the 3 that burn ligands, the mean absolute error was 1.68 eV (2.7% of the mean size) in ωB97M-V, 1.68 (2.7%) in ωB97M(2) and 0.32 (2.1%) in CCSD(T) (on the 1 that gave a value). No scored case had Rh or Ir.", "enthalpy_at_25_°C_eV": {"CCSD(T)": 1.7, "ωB97M-V": 1.4, "ωB97M(2)": 1.92}}}, "doses": [{"dose": "Pt(PF3)4", "sum": "Pt(PF3)4(g) → Pt(s) + 4 PF3(g)", "steps": [{"step": "Pt(PF3)4(g) → Pt(PF3)4*", "rev-vdW-DF2": [-0.52, 0.0, 3.5, 3.4, 2.9], "r²SCAN+rVV10": [-0.66, 0.0, 3.5, 3.5, 3.5], "optB88-vdW": [-0.73, 0.0, 3.5, 3.5, 3.5], "RPBE": [0.27, 0.27, -4.2, -3.5, -2.9]}, {"step": "Pt(PF3)4* → Pt(PF3)3* + PF3*", "note": "Its top is the highest of several saddles.", "rev-vdW-DF2": [-0.8, 0.45, 7.6, 8.5, 9.0], "r²SCAN+rVV10": [-1.0, 0.34, 8.8, 9.4, 9.9], "optB88-vdW": [-0.74, 0.42, 7.9, 8.7, 9.3], "RPBE": [0.1, 1.14, 0.3, 2.4, 3.9], "bonds_at_the_saddle": "Pt–P 2.44 Å", "log10_prefactor": 12.4}, {"step": "Pt(PF3)3* → Pt(PF3)2* + PF3*", "rev-vdW-DF2": [-0.38, 0.36, 9.7, 10.4, 10.8], "r²SCAN+rVV10": [-0.52, 0.48, 8.4, 9.3, 9.9], "optB88-vdW": [-0.27, 0.34, 9.9, 10.5, 11.0], "RPBE": [-0.21, 0.34, 9.9, 10.5, 11.0], "bonds_at_the_saddle": "Pt–P 2.78 Å", "log10_prefactor": 13.5}, {"step": "Pt(PF3)2* → Pt(PF3)* + PF3*", "rev-vdW-DF2": [0.64, 0.89, 3.6, 5.3, 6.4], "r²SCAN+rVV10": [0.73, 1.08, 1.6, 3.6, 5.0], "optB88-vdW": [0.64, 0.85, 4.0, 5.6, 6.7], "RPBE": [0.62, 0.93, 3.2, 4.9, 6.1], "bonds_at_the_saddle": "Pt–P 3.22 Å", "log10_prefactor": 13.1}, {"step": "Pt(PF3)* → Pt* + PF3*", "rev-vdW-DF2": [1.43, 1.55, -2.6, 0.3, 2.3], "r²SCAN+rVV10": [1.61, 1.87, -6.1, -2.6, -0.2], "optB88-vdW": [1.4, 1.48, -2.0, 0.7, 2.6], "RPBE": [2.0, 2.0, -8.3, -4.5, -1.9], "bonds_at_the_saddle": "Pt–P 3.18 Å", "log10_prefactor": 13.8}, {"step": "PF3* → PF3(g)", "times": "4", "rev-vdW-DF2": [0.45, 0.45, 12.8, 13.1, 13.1], "r²SCAN+rVV10": [0.71, 0.71, 9.9, 11.0, 11.8], "optB88-vdW": [0.45, 0.45, 12.7, 13.1, 13.1], "RPBE": [-0.21, 0.0, 13.0, 13.1, 13.1], "log10_prefactor": 17.0}, {"step": "Pt* → Pt(s)", "reaction_energy_eV": {"rev-vdW-DF2": -0.51, "r²SCAN+rVV10": -0.51, "optB88-vdW": -0.49, "RPBE": -0.42}}]}]}, "competing_reactions": {"fastest_steps_of_each_reactant_and_ligand": {"Pt(PF3)4*": [{"step": "Pt(PF3)4* → Pt(PF3)4(g)", "rev-vdW-DF2": [0.52, 0.52, 12.4, 13.1, 13.1], "r²SCAN+rVV10": [0.66, 0.66, 10.9, 12.0, 12.6], "optB88-vdW": [0.73, 0.73, 10.1, 11.3, 12.1], "RPBE": [-0.27, 0.0, 13.0, 13.1, 13.1], "log10_prefactor": 17.6}, {"step": "Pt(PF3)4* → Pt(PF3)3* + PF3*", "values": "as above"}], "SiCl4*": [{"step": "SiCl4* → SiCl4(g)", "rev-vdW-DF2": [0.39, 0.39, 12.2, 12.7, 13.0], "r²SCAN+rVV10": [0.44, 0.44, 11.6, 12.2, 12.6], "optB88-vdW": [0.51, 0.51, 10.9, 11.6, 12.1], "RPBE": [-0.24, 0.0, 13.0, 13.1, 13.1], "log10_prefactor": 16.1}, {"step": "SiCl4* → SiCl3* + Cl*", "rev-vdW-DF2": [-1.49, 0.52, 6.9, 7.8, 8.5], "r²SCAN+rVV10": [-1.73, 0.56, 6.5, 7.5, 8.2], "optB88-vdW": [-1.45, 0.54, 6.6, 7.6, 8.3], "RPBE": [-1.35, 0.79, 4.0, 5.5, 6.5], "bonds_at_the_saddle": "Si–Cl 2.13 Å", "log10_prefactor": 12.4}], "H2*": [{"step": "H2* → H2(g)", "rev-vdW-DF2": [0.05, 0.05, 11.8, 11.7, 11.6], "r²SCAN+rVV10": [0.05, 0.05, 11.8, 11.8, 11.7], "optB88-vdW": [0.07, 0.07, 11.6, 11.5, 11.5], "RPBE": [-0.01, 0.0, 12.4, 12.3, 12.1], "log10_prefactor": 12.2}, {"step": "H2* → 2 H*", "rev-vdW-DF2": [-1.23, 0.43, 6.1, 6.7, 7.1], "r²SCAN+rVV10": [-1.59, 0.31, 7.4, 7.8, 8.0], "optB88-vdW": [-1.2, 0.5, 5.3, 6.1, 6.6], "RPBE": [-1.2, 0.5, 5.4, 6.1, 6.6], "bonds_at_the_saddle": "H–H 0.98 Å", "log10_prefactor": 10.5}], "PF3*": [{"step": "PF3* → PF3(g)", "values": "as above"}, {"step": "PF3* → PF2* + F*", "rev-vdW-DF2": [-1.29, 0.72, 6.5, 7.8, 8.7], "r²SCAN+rVV10": [-1.45, 0.92, 4.4, 6.0, 7.2], "optB88-vdW": [-1.25, 0.7, 6.8, 8.0, 8.9], "RPBE": [-1.57, 0.63, 7.5, 8.6, 9.4], "bonds_at_the_saddle": "F–P 1.85 Å", "log10_prefactor": 14.1}]}, "the_precursor_alone": {"about": "One dose and purge of the precursor on the clean face at 400 °C, in rev-vdW-DF2's simulation.", "gases_given_off_less_taken_up_per_nm2": {"PF3(g)": 8.0, "Pt(PF3)4(g)": -2.0}, "left_on_each_nm2": {}, "one_of_its_routes": "5 PtSi(s) + Pt(PF3)4(g) → Pt6Si5(s) + 4 PF3(g)", "steps": [{"step": "Pt(PF3)4(g) → Pt(PF3)4*", "values": "as above"}, {"step": "Pt(PF3)4* → Pt(PF3)3* + PF3*", "values": "as above"}, {"step": "Pt(PF3)3* → Pt(PF3)2* + PF3*", "values": "as above"}, {"step": "Pt(PF3)2* → Pt(PF3)* + PF3*", "values": "as above"}, {"step": "Pt(PF3)* → Pt* + PF3*", "values": "as above"}, {"step": "PF3* → PF3(g)", "times": "4", "values": "as above"}, {"step": "Pt* → Pt(s)", "values": "as above"}, {"step": "6 PtSi(s) → Pt6Si5(s) + Si*", "reaction_energy_eV": {"rev-vdW-DF2": 0.8, "r²SCAN+rVV10": 0.7, "optB88-vdW": 0.73, "RPBE": 0.7}}, {"step": "Pt(s) + Si* → PtSi(s)", "reaction_energy_eV": {"rev-vdW-DF2": -1.54, "r²SCAN+rVV10": -1.6, "optB88-vdW": -1.52, "RPBE": -1.53}}]}, "by_thermodynamics": {"about": "Each reactant's most favourable overall reaction by itself or with the film, whatever its rate, among the calculated solids and this network's gases, by rev-vdW-DF2's free energy at 300 °C.", "Pt(PF3)4": {"reaction": "5 PtSi(s) + Pt(PF3)4(g) → 2 Pt2Si(s) + 2 PtP2(s) + 3 SiF4(g)", "electronic energy, and free energy at 200, 300 and 400 °C with each gas at 1 bar, in eV": {"rev-vdW-DF2": [-10.28, -11.28, -11.47, -11.65], "r²SCAN+rVV10": [-10.92, -11.92, -12.11, -12.29], "optB88-vdW": [-10.7, -11.71, -11.89, -12.07], "RPBE": [-9.52, -10.53, -10.71, -10.89]}, "agreement": "The functionals agree on the sign at 300 °C, where they differ by up to 1.40 eV, or 12% of its mean size."}, "SiCl4": "none", "H2": "none"}, "decomposition_in_the_gas": {"method": "Single points in Gaussian bases in our DFT code, on PBE0-D3(BJ) structures, for the single steps that a search with the learned potential OrbMol-v2 found likeliest. Saddles have transition-state theory's rates, and bonds that break without one a ceiling, from rejoining at every collision. The rates are for 10 Pa of the vapour in 100 Pa of N2, and are forward ones alone, so less is lost where the products rejoin. Surfaces, chains and routes of several steps aren't counted, and can be far faster. Against 5 measured rates of silanes' and aluminium alkyls' eliminations at high pressure, the rates were off by a mean factor of 18.1 in ωB97M-V, 19.8 in PBE0-D3(BJ) and 86.0 in r²SCAN-D4. As free-energy barriers, in ωB97M-V, 8 differences between them of over 0.2 eV (0.68 on average) were 29% off, and 100% had the right sign. So ωB97M-V missed our pass mark (tenfold, with differences under 50% off and 85% right in sign). No transition metal's rate was checked, nor the slowing at low pressure. These rates aren't in the simulation.", "Pt(PF3)4": {"fastest_at_400_°C": "Pt(PF3)4 → Pt(PF3)3 + PF3", "log10 of a ceiling on the calculated channels' forward rate per second at 200, 300 and 400 °C": {"ωB97M-V": [6.3, 6.7, 6.8], "PBE0-D3(BJ)": [6.0, 6.6, 6.7], "r²SCAN-D4": [5.8, 6.5, 6.7], "ωB97M(2)": [6.0, 6.6, 6.7], "CCSD(T)": [6.3, 6.7, 6.8]}}, "SiCl4": {"fastest_at_400_°C": "SiCl4 → SiCl3 + Cl", "log10 of a ceiling on the calculated channels' forward rate per second at 200, 300 and 400 °C": {"ωB97M-V": [-33.7, -25.2, -19.3], "PBE0-D3(BJ)": [-31.8, -23.6, -18.0], "r²SCAN-D4": [-31.6, -23.5, -17.9], "ωB97M(2)": [-33.3, -24.9, -19.1], "CCSD(T)": [-32.7, -24.4, -18.6]}}, "H2": {"fastest_at_400_°C": "H2 → 2 H", "log10 of a ceiling on the calculated channels' forward rate per second at 200, 300 and 400 °C": {"ωB97M-V": [-39.8, -31.6, -25.8], "PBE0-D3(BJ)": [-38.0, -30.1, -24.5], "r²SCAN-D4": [-39.4, -31.3, -25.6], "ωB97M(2)": [-39.8, -31.6, -25.8], "CCSD(T)": [-40.2, -31.9, -26.1]}}}}, "simulated_growth": {"about": "Simulated every 25 °C. Growth is the metal's atoms a nm² in the last cycle, and counts from 0.15. It's unlimited, as in chemical vapour deposition, if it's over 30 or if a dose of the precursor by itself still deposits over a quarter as much after 200 to 1,900 s of it, on the shared steps, which lack any traps or routes that this cycle's add. That deposit may then still be changing, by tenfold or more. What one reactant deposits otherwise is named at about that share, and etching is a net loss of the metal. Such rates assume an endless supply of gas. Self-limited growth needn't be saturated, since the cycle may clear the residues that stop a reactant by itself. A window is where growth is self-limited, the metal's share of the deposit is within 9 at.% of the film's, the precursor doesn't go on depositing with its residues, and no foreign solid is named. One is named only if it's favoured at the end of every dose (in unlimited growth, of the precursor's), among the elements and the incomplete set of compounds, nearly all binary, that were calculated. The face also has to hold over one atom a nm² of each of its foreign elements, even if only in whole ligands, so a solid may be favoured within a window too. Of several, the one that gains most for each of its atoms is named, though another may be more stable. Wherever growth passed those tests as self-limited, up to five cycles were also run with the precursor's dose 100 times as long, and likewise with that of any co-reactant with Al or Zn. The precursor's part of a deposit is its metal, and that co-reactant's is all the rest. Unless that part was then under 4.5 atoms a nm², or under 7.5 times the usual growth, whole runs followed with the dose 10 and 100 times as long, and one that swings gives its mean. A rise from one length to the next is steep if each usual dose's length adds over 0.15 atoms a nm², and over a quarter of the usual growth. Growth doesn't count as self-limited where that part passes 45 atoms a nm² (80 for the precursor on a metal, with a co-reactant of Si or B, or with one of Al or Zn where the precursor alone deposits under 0.15) with or after a steep rise, even if it then levels off. Where the hundredfold dose gave under 45, but over 13.5 and over 22.5 times the usual growth, a dose 1,000 times as long was run too, which counts only if its own rise is steep. All those runs start from the clean face, which a longer dose can poison sooner, so a rise can be missed. The amounts are given up to 400 °C, and not for the further runs. All four functionals put every checked deposition from a halide, a carbonyl or RuO4 too far uphill, by about half of its enthalpy's mean size, so a lack of growth, or etching, may be false even where they agree.", "doubt": "Any metal from the precursor by itself grows at this compound face's rates, though it would soon cover the face, so such growth may be false. Growth counts as self-limited at 550 to 600 °C in rev-vdW-DF2; 500 to 625 °C in r²SCAN+rVV10; 375 to 650 °C in optB88-vdW, though it's unlimited at a lower temperature. Only thresholds tell the two apart, so it may still rise in step with the dose. Near or below the simulated amounts of Pt*, DFT's layers rebuild the face or react, so their saturation is unsure, and a real face may go on reacting.", "rev-vdW-DF2": {"outcomes": {"50 to 175 °C": "no growth of PtSi", "200 °C": "no growth of PtSi, with solid Pt5P2 favoured", "225 °C": "unlimited growth, off the film's composition, with solid Pt5P2 favoured", "250 to 425 °C": "unlimited growth, off the film's composition", "450 to 475 °C": "unlimited growth, off the film's composition; the precursor by itself deposits more if its residues can form Pt5P2", "500 °C": "unlimited growth, off the film's composition", "525 °C": "unlimited growth, off the film's composition; the precursor by itself deposits more if its residues can form Pt5P2", "550 °C": "self-limited growth, off the film's composition; the precursor by itself deposits more if its residues can form Pt5P2", "575 to 600 °C": "self-limited growth, off the film's composition", "625 to 650 °C": "growth, off the film's composition; the deposit rises steeply with a longer dose of Pt(PF3)4, to several layers"}, "°C": [100, 150, 200, 250, 300, 350, 400], "Pt in a cycle": [0, 0, 0, 0.55, 0.94, 1.5, 1.9], "Si in a cycle": [0, 0, 0, 0, 0, 0.0084, 0.065], "Pt from the precursor alone": [0, 0, 0, 0.24, 0.89, 1.5, 1.6], "still_changing_in_the_last_cycle": "500 °C", "at_200_°C_where_the_cycles_give_no_growth": {"left_on_each_nm2": {"Pt*": 6.3, "Cl*": 5.1, "H*": 5.0, "Pt(PF3)*": 1.4}}}, "r²SCAN+rVV10": {"°C": [100, 150, 200, 250, 300, 350, 400], "Pt in a cycle": [0, 0, 0, 0.011, 0.36, 3.0, 5.0], "Si in a cycle": [0, 0, 0, 0.011, 0, 0, 0], "Pt from the precursor alone": [0, 0, 0, 0, 0.078, 1.1, 4.9], "still_changing_in_the_last_cycle": "275 and 475 to 600 °C", "at_275_°C_where_the_cycles_give_no_growth": {"left_on_each_nm2": {"Cl*": 5.1, "H*": 5.0, "Pt(PF3)*": 4.5, "Pt*": 0.071}, "most_limiting_step": "Pt(PF3)* → Pt* + PF3*, in the dose and purge of SiCl4. Its barrier on the bare face is 1.87 eV. Made ten times faster both ways, it raises the growth a few cycles later from 0.00012 to 0.0014, the most of 7 tried that pile up no residue. Over the last 20 of 200 more cycles the mean growth is 0.61 with that haste, and 0.075 without. It makes a bare adatom, which real growth may not need."}}, "optB88-vdW": {"outcomes": {"50 to 150 °C": "no growth of PtSi", "175 °C": "no growth of PtSi, with solid Pt5P2 favoured", "225 to 325 °C": "unlimited growth, off the film's composition, with solid PtP2 favoured", "350 °C": "unlimited growth, off the film's composition, with solid PtP2 favoured; the precursor by itself deposits more if its residues can form Pt5P2", "375 to 650 °C": "self-limited growth, off the film's composition"}, "°C": [100, 150, 200, 250, 300, 350, 400], "Pt in a cycle": [0, 0.032, 0.28, 2.9, 6.2, 19, 25], "Si in a cycle": [0, 0, 0, 0, 0, 0.0055, 0.033], "Pt from the precursor alone": [0, 0.0061, 0.058, 1.2, 5.9, 9.6, 0.043], "the same if its residues can form solids": [0, 0.0061, 0.058, 1.2, 5.9, 16, 0.033], "atoms a nm² in a cycle with longer doses of Pt(PF3)4": {"375 °C, where a longer dose's amounts are still changing": {"times as long": [1, 10, 100], "Pt": [26, 42, 15], "Si": [0.013, 0.013, 0.013]}, "400 °C, where a longer dose's amounts are still changing": {"times as long": [1, 10, 100], "Pt": [25, 8.3, 8.6], "Si": [0.033, 0.033, 0.033]}}, "still_changing_in_the_last_cycle": "175 and 375 to 575 °C", "earlier_cycles_that_did_grow_where_the_last_doesn't,_if_ten_or_more": {"175 °C": 26}, "at_175_°C_where_the_cycles_give_no_growth": {"left_on_each_nm2": {"Pt*": 13, "H*": 5.1, "Cl*": 5.1, "Pt(PF3)*": 4.5}, "most_limiting_step": "Pt(PF3)* → Pt* + PF3*, in the dose and purge of SiCl4. Its barrier on the bare face is 1.48 eV. Made ten times faster both ways, it raises the growth a few cycles later from 0.04 to 0.35, the most of 5 tried that pile up no residue. Over the last 20 of 200 more cycles the mean growth is 0.34 with that haste, and 0.037 without. It makes a bare adatom, which real growth may not need."}}, "RPBE": {"outcomes": {"50 to 650 °C": "no growth of PtSi"}, "°C": [100, 150, 200, 250, 300, 350, 400], "Pt in a cycle": [0, 0, 0, 0, 0, 0, 0], "Si in a cycle": [0, 0, 0, 0, 0, 0, 0], "Pt from the precursor alone": [0, 0, 0, 0, 0, 0, 0], "at_400_°C_where_the_cycles_give_no_growth": {"left_on_each_nm2": {"Si*": 0.11, "H*": 0.1}}}, "rev-vdW-DF2, if every adsorbate crowds every other": {"50 to 450 °C": "no growth of PtSi", "475 to 500 °C": "self-limited growth", "525 to 650 °C": "self-limited growth, off the film's composition"}, "rev-vdW-DF2, if a metal atom can join or leave the film with one halogen, as at a kink": {"50 to 175 °C": "no growth of PtSi", "200 °C": "no growth of PtSi, with solid Pt5P2 favoured", "225 °C": "unlimited growth, off the film's composition, with solid Pt5P2 favoured", "250 to 425 °C": "unlimited growth, off the film's composition", "450 to 475 °C": "unlimited growth, off the film's composition; the precursor by itself deposits more if its residues can form Pt5P2", "500 °C": "unlimited growth, off the film's composition", "525 °C": "unlimited growth, off the film's composition; the precursor by itself deposits more if its residues can form Pt5P2", "550 °C": "self-limited growth, off the film's composition; the precursor by itself deposits more if its residues can form Pt5P2", "575 to 600 °C": "self-limited growth, off the film's composition", "625 to 650 °C": "growth, off the film's composition; the deposit rises steeply with a longer dose of Pt(PF3)4, to several layers"}}, "one_simulated_cycle": {"about": "Cycle 100 of rev-vdW-DF2's simulation at 225 °C, on each nm². Only the largest amounts are given.", "doses": [{"dose": "Pt(PF3)4", "gases_given_off_less_taken_up": {"PF3(g)": 0.72, "Pt(PF3)4(g)": -0.23, "H2(g)": 0.038}, "left_after_its_purge": {"Pt*": 13, "Cl*": 5.1, "H*": 4.9, "Pt(PF3)*": 1.3}, "change_in_solids": {"Pt(s)": 0.046}}, {"dose": "SiCl4", "gases_given_off_less_taken_up": {"PF3(g)": 0.094, "H2(g)": 0.077}, "left_after_its_purge": {"Pt*": 13, "Cl*": 5.1, "H*": 4.8, "Pt(PF3)*": 1.2}, "change_in_solids": {"Pt(s)": 0.094}}, {"dose": "H2", "gases_given_off_less_taken_up": {"H2(g)": -0.12, "PF3(g)": 0.085}, "left_after_its_purge": {"Pt*": 13, "Cl*": 5.1, "H*": 5.0, "Pt(PF3)*": 1.1}, "change_in_solids": {"Pt(s)": 0.085}}]}, "simulated_window_up_to_400_°C": {"rev-vdW-DF2": "none", "r²SCAN+rVV10": "none", "optB88-vdW": "none", "RPBE": "none", "agreement": "No functional has one.", "rev-vdW-DF2, if every adsorbate crowds every other": "none", "rev-vdW-DF2, if a metal atom can join or leave the film with one halogen, as at a kink": "none", "self-limited growth, without the window's other conditions": {"rev-vdW-DF2": "none", "r²SCAN+rVV10": "300 °C", "optB88-vdW": "200 and 375 to 400 °C", "RPBE": "none"}}}